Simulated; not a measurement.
{"formula": "YNi2Ge2", "space_group": "I4/mmm", "property": "phonon-limited electrical resistivity", "method": {"name": "Harmonic phonons and their coupling to the electrons by linear response in r²SCAN, without spin–orbit coupling, and then the Boltzmann equation, whose result our own script scales to the converged plasma energy", "program": "dft", "known_error": "In our tests it gave 0.35 to 1.6 times the measured resistivities of 37 compounds, and typically 0.85 times."}, "notes": ["The mesh of phonons stands for a supercell 11 Å wide. The electrons' smearing of 0.4 eV, with which the phonons were calculated, can hide a weak charge-density wave. For the sums over the Fermi surface, the phonons and their coupling were interpolated onto a much denser mesh.", "The resistivity that is given without an axis is the inverse of the conductivity's mean over directions, the mean free path is a mean too, and the plasma energy a root mean square.", "In our tests on 20 superconductors, λ in r²SCAN was typically 1.5 times the value inferred from experiment."], "caution": "Some of these results are doubtful; see the notes after them.", "values": {"resistivity_300K_microohm_cm": 22, "resistivity_by_axis_300K_microohm_cm": {"a": 29, "c": 15}, "resistivity_rise_300K_percent_per_K": 0.35, "resistivity_77K_microohm_cm": 4.0, "resistivity_of_8nm_wire_along_best_of_three_axes_300K_microohm_cm": 23, "current_weighted_mean_free_path_300K_nm": 6.1, "drude_lifetime_300K_fs": 9.2, "electronic_thermal_conductivity_by_wiedemann_franz_300K_W_per_m_K": 33, "plasma_energy_eV": 4.9, "plasma_energy_by_axis_eV": {"a": 4.5, "c": 5.7}, "root_mean_square_fermi_speed_1e6_m_per_s": 0.51, "states_of_both_spins_at_fermi_level_per_eV_per_atom": 0.56, "electron_phonon_coupling_lambda": 0.44, "transport_electron_phonon_coupling": 0.47, "phonon_energy_below_which_half_of_the_transport_coupling_lies_meV": 12, "phonon_energy_below_which_half_of_the_resistivity_at_77K_lies_meV": 9.7}, "structure": {"cell": {"a": 4.042, "c": 9.736}, "sites": [["Y", "2a", 0, 0, 0], ["Ni", "4d", 0, 0.5, 0.25], ["Ge", "4e", 0, 0, 0.3703]], "relaxed_in": "r²SCAN", "starting_structure": "a calculated one from the Materials Project"}, "ground_state": {"method": "r²SCAN", "program": "dft", "energy_above_hull_meV_per_atom": 0, "magnetic_order": "none"}, "notes_on_the_results": {"notes": ["The density of states is averaged over much less than 0.1 eV, and a mean over that range differs from it.", "In μΩ cm, the resistivity is 1207 times the transport coupling, λ_tr, over the square of the plasma energy in eV, times 0.97 for how fully 300 K excites the phonons, and times 0.97 for the rest: the current favours the states that scatter least, and the bands change within kT of the Fermi level. The rise with temperature and the value at 77 K are by Ziman's formula, which at 77 K lay 10 to 80% above the full Boltzmann equation in our tests.", "The wire is a square one along c, the best of three directions at right angles, whose walls scatter every electron diffusely. Wires in other directions may differ: in our two tests on cubic metals, they gave up to 7% more in NiAl, and about twice as much in ReO₃.", "The mean free path isn't scaled to the converged plasma energy, and its convergence with the mesh for the Fermi surface wasn't checked. With an eighth of the points on the mesh for the Fermi surface, the resistivity comes out within 1%, and the wire's differs by under 1%. The full mesh's density of states is within 3% of the converged one. The phonons' own mesh wasn't refined. At q = (0.5, 0, 0.5) in the reciprocal axes of the cell that is given, where a distortion would double the primitive cell, the phonons are merely interpolated, so an instability there could be missed."]}, "run_times": {"this_property": ["r²SCAN single point, 2 runs (5 atoms): 4 s (128 k-points) and 7 s (1,125 k-points) on 4 vCPUs (AMD EPYC).", "r²SCAN relaxation (5 atoms, 512 k-points, 4 steps): 10 s on 4 vCPUs (AMD EPYC).", "r²SCAN DFPT electron–phonon coupling with its ground state, Boltzmann resistivity and Eliashberg equations (5 atoms, 432 k-points, 16-point q-mesh, 8,192-point fine k- and q-mesh): 33 min on 16 vCPUs (AMD EPYC).", "Together these used 8.8 vCPU-hours."]}}